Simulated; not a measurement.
{"material": "amorphous SiO₂/largely crystalline HfO₂ with an oxide layer of Ce, at 3.6×10¹⁴ cations/cm²", "family": "thinner and thicker dipole layers between amorphous silica and largely crystalline hafnia", "design": {"dopant": "Ce", "codopant": null, "share": 50, "cations": 4}, "added_cations_1e14_per_cm2": {"Ce": 3.63}, "method": "Learned potentials made this structure. NEP89 quenched the two films, and PET-MAD relaxed them, and then, with every mass set to 25 u, melted the middle of the stack at 5000 K, held it at 3200 K for 4.5 ps, cooled it to 1400 K in 9 ps and then to 100 K, and relaxed it. r²SCAN at 500 eV (PAW, Γ point, dipole correction) then relaxed it for up to 12 steps, towards 0.12 eV/Å. Atoms tagged 0 stayed where the potentials put them, and those tagged 2 moved as one body. The undoped stacks' and crystalline oxides' values were calculated beforehand in the DFT code, with the same PAW files. A threshold shift is the vacuum step of a blank, which is the same stack with a layer of HfO₂, less this stack's. The blank's layer has as many cations as this one. What HSE06 adds to the blank is taken from a blank with eight. No cell was tested for whether bonds still join the silica to the hafnia.", "check_against_measurements": "At this dose the method failed its check. With La, Al and Y, mean shifts from the blank were 0.165 V off, where predicting no shift gives 0.166, though the three came out in the measured order. From the stack with no layer, which wasn't the check's zero, they were 0.05 V off. The measured values were interpolated or scaled from other doses, and the other elements and quantities are unchecked at this one. No measured shift was compared for Ce.", "limits": "There is no silicon channel, gate metal or fixed charge, and the layer was put at the interface by hand. The potentials have no explicit long-range electrostatics. PET-MAD's energies favour large dipoles more than r²SCAN's do, so it probably exaggerates differences between layers. The slab's free faces can set its gap. The melt's height is fixed by an assumed volume for each oxide, which the added thickness mostly repeats.", "note": "This is one small glass. Its step scatters from glass to glass by 0.6 to 1.2 V, depending on the layer, so only the mean of many is a prediction. A state's shares are as the DFT code divides it among the atoms, and another division would give other shares.", "zero_of_the_shifts": "The blank only adds HfO₂ to HfO₂, which should shift nothing, yet its vacuum step lies 0.21 ± 0.05 V from that of the stack with no layer, for an unknown cause. So the zero of these shifts is unsure by about that much, and those from the blank were mostly more negative than the measured ones.", "threshold_shift_of_all_cells_V": {"mean": -0.343, "standard_error": 0.061, "cells": 125, "mean_from_the_stack_with_no_layer": -0.133}, "r2SCAN": {"vacuum_step_hafnia_less_silica_eV": -0.95, "slab_gap_eV": 0.659, "highest_filled_state_shares": {"O": 0.93, "Si": 0.07, "Hf": 0.0, "Ce": 0.0}, "lowest_empty_state_shares": {"O": 0.04, "Si": 0.0, "Hf": 0.0, "Ce": 0.95}, "threshold_shift_V": -0.497, "largest_force_left_eV_per_angstrom": 0.092, "dopants": {"Ce": {"effective_coordination_number": 4.69, "oxygen_bond_angstrom": 2.233, "share_of_its_oxygens_on_Si": 0.39, "share_of_its_oxygens_on_Hf": 0.67}}, "Si_O_Si_bridges": 42, "oxygens_on_one_Si": 11, "O_O_bonds": 0}, "structure_from_the_learned_potentials": {"cell_angstrom": [10.5, 10.5, 28.0], "elements": "O Si O O O O Si O O O Si O O Si O O Si Si Si O O Si O O O Si Si O Si O O O Si O O Si Si O O Si O Si O Si O O O O Si Si O O Si O O Si O O Si O O O O O O O Si O O O Si O O O Hf O O O O O Hf O O Hf O O Hf O O O Hf O O O Hf O O O Hf O Hf O O O O O O O O O O O Hf O O Hf Hf Hf O O Hf O O Hf Hf Hf Hf Hf Hf Hf O O O Hf Hf Hf O O O O O O Hf O Ce O O Ce Ce O O O O Ce O O", "tags": "010010001011001101110100101100110100100110001000000100100001011101101111112212221112112212212112212111222112122222112122222121222111111121111212111111111111", "positions_angstrom": [[7.891, 5.193, 6.346], [9.258, 1.456, 10.668], [6.822, 0.282, 8.075], [1.609, 0.13, 8.026], [2.208, 1.143, 10.127], [0.536, 1.276, 5.904], [8.693, 3.921, 7.01], [8.406, 7.182, 8.047], [3.801, 9.453, 12.562], [0.491, 7.145, 7.939], [8.29, 5.098, 9.882], [7.872, 1.738, 9.878], [2.058, 3.404, 5.396], [9.74, 7.282, 8.985], [9.501, 6.164, 10.132], [9.458, 8.271, 12.508], [4.563, 2.6, 8.284], [2.188, 9.415, 12.843], [8.647, 3.588, 12.608], [6.883, 5.859, 9.606], [5.439, 8.671, 7.779], [10.154, 9.115, 11.318], [3.94, 5.146, 5.257], [1.858, 6.798, 5.666], [4.66, 7.03, 9.99], [4.308, 0.776, 5.956], [6.241, 7.125, 10.423], [1.258, 9.178, 11.521], [6.03, 9.64, 8.929], [7.02, 7.79, 5.873], [6.355, 10.421, 13.153], [4.314, 1.344, 11.889], [7.302, 1.797, 8.341], [9.887, 8.667, 9.784], [4.41, 7.724, 5.511], [0.564, 7.515, 6.343], [5.221, 0.5, 15.593], [9.622, 7.086, 5.715], [4.414, 2.258, 5.207], [3.826, 1.133, 10.381], [9.368, 0.046, 11.441], [1.221, 1.483, 8.828], [6.127, 2.892, 8.382], [3.434, 6.524, 5.993], [9.575, 2.476, 11.874], [3.928, 3.719, 7.33], [5.436, 10.142, 5.598], [4.317, 1.161, 7.547], [8.194, 6.815, 6.466], [3.628, 3.622, 5.741], [8.135, 2.38, 7.058], [9.479, 4.704, 13.468], [0.884, 2.815, 6.325], [3.536, 6.479, 7.603], [10.26, 1.58, 9.415], [1.424, 10.497, 6.404], [8.848, 4.271, 8.57], [2.868, 0.084, 5.668], [5.616, 8.594, 6.162], [1.717, 0.382, 13.4], [0.703, 9.109, 6.085], [6.756, 8.625, 9.949], [8.039, 4.38, 11.309], [4.812, 10.442, 9.769], [10.112, 3.799, 6.236], [4.075, 2.625, 9.775], [3.381, 6.468, 9.207], [1.507, 2.741, 7.841], [4.776, 6.153, 16.843], [4.246, 0.922, 14.352], [4.794, 0.205, 12.931], [2.136, 6.012, 9.94], [6.702, 6.032, 14.822], [5.461, 8.504, 17.994], [10.019, 0.496, 21.264], [8.271, 9.88, 20.977], [7.639, 8.566, 14.896], [6.519, 9.558, 22.789], [8.27, 7.156, 20.785], [8.266, 1.906, 20.777], [0.923, 8.042, 15.552], [10.173, 6.556, 15.095], [10.21, 9.802, 15.324], [4.768, 8.41, 22.366], [8.668, 4.413, 16.45], [7.539, 2.985, 13.61], [1.267, 8.412, 22.369], [1.267, 4.634, 20.979], [7.764, 6.894, 17.28], [4.768, 9.881, 20.974], [8.268, 3.157, 22.363], [6.463, 0.812, 19.155], [8.269, 4.631, 20.977], [3.206, 3.287, 18.278], [8.285, 5.297, 18.315], [3.019, 1.865, 22.733], [3.023, 7.116, 22.742], [6.438, 5.71, 19.191], [6.518, 5.745, 21.268], [2.078, 9.868, 16.478], [0.048, 10.382, 17.34], [6.662, 3.12, 17.968], [4.766, 4.633, 20.978], [6.515, 7.117, 22.737], [6.517, 1.865, 22.731], [3.02, 5.742, 19.083], [2.082, 6.713, 16.603], [4.764, 7.158, 20.782], [4.483, 1.066, 16.934], [4.766, 1.907, 20.777], [10.014, 1.864, 22.736], [1.268, 9.882, 20.976], [3.018, 0.496, 21.262], [1.265, 7.16, 20.787], [8.724, 0.694, 16.92], [8.186, 1.738, 18.568], [8.27, 8.41, 22.368], [3.093, 4.796, 16.789], [3.017, 9.558, 22.789], [1.264, 1.909, 20.779], [4.767, 3.157, 22.363], [10.02, 9.556, 22.793], [10.015, 7.114, 22.745], [1.278, 6.851, 18.539], [10.018, 5.747, 21.271], [0.997, 2.953, 18.716], [1.266, 3.16, 22.365], [6.52, 0.494, 21.261], [3.017, 5.748, 21.27], [6.326, 7.596, 16.177], [3.365, 0.58, 19.11], [1.952, 4.093, 15.239], [0.245, 8.377, 17.659], [10.41, 4.513, 15.344], [4.742, 6.854, 18.755], [4.842, 2.11, 18.657], [6.517, 4.306, 22.791], [1.052, 4.637, 17.592], [2.932, 8.2, 18.748], [9.5, 3.334, 18.765], [4.598, 3.69, 15.826], [10.017, 4.305, 22.793], [3.686, 9.676, 17.69], [3.016, 4.306, 22.793], [8.258, 0.091, 14.486], [5.096, 9.4, 15.777], [10.423, 2.498, 14.807], [1.818, 1.705, 14.983], [6.586, 3.775, 15.538], [9.988, 0.658, 19.155], [6.654, 7.002, 11.966], [1.921, 8.242, 13.901], [6.636, 1.254, 15.518], [8.219, 6.832, 13.456], [9.973, 6.016, 19.154], [1.059, 1.703, 17.221]]}, "structure_after_r2SCAN": {"cell_angstrom": [10.5, 10.5, 28.0], "elements": "O Si O O O O Si O O O Si O O Si O O Si Si Si O O Si O O O Si Si O Si O O O Si O O Si Si O O Si O Si O Si O O O O Si Si O O Si O O Si O O Si O O O O O O O Si O O O Si O O O Hf O O O O O Hf O O Hf O O Hf O O O Hf O O O Hf O O O Hf O Hf O O O O O O O O O O O Hf O O Hf Hf Hf O O Hf O O Hf Hf Hf Hf Hf Hf Hf O O O Hf Hf Hf O O O O O O Hf O Ce O O Ce Ce O O O O Ce O O", "tags": "010010001011001101110100101100110100100110001000000100100001011101101111112212221112112212212112212111222112122222112122222121222111111121111212111111111111", "positions_angstrom": [[7.891, 5.193, 6.346], [9.234, 1.425, 10.668], [6.822, 0.282, 8.075], [1.609, 0.13, 8.026], [2.202, 1.132, 10.122], [0.536, 1.276, 5.904], [8.693, 3.921, 7.01], [8.406, 7.182, 8.047], [3.592, 9.334, 12.555], [0.491, 7.145, 7.939], [8.275, 5.106, 9.864], [7.86, 1.73, 9.873], [2.058, 3.404, 5.396], [9.74, 7.282, 8.985], [9.504, 6.15, 10.126], [9.224, 8.223, 12.512], [4.563, 2.6, 8.284], [1.992, 9.245, 12.877], [8.452, 3.5, 12.573], [6.873, 5.872, 9.574], [5.439, 8.671, 7.779], [9.984, 9.045, 11.345], [3.94, 5.146, 5.257], [1.858, 6.798, 5.666], [4.611, 6.988, 9.98], [4.308, 0.776, 5.956], [6.188, 7.104, 10.404], [1.091, 9.015, 11.548], [6.03, 9.64, 8.929], [7.02, 7.79, 5.873], [6.136, 10.252, 13.199], [4.227, 1.249, 11.909], [7.302, 1.797, 8.341], [9.785, 8.666, 9.782], [4.41, 7.724, 5.511], [0.564, 7.515, 6.343], [4.926, 0.342, 15.614], [9.622, 7.086, 5.715], [4.414, 2.258, 5.207], [3.813, 1.107, 10.372], [9.292, 0.016, 11.444], [1.221, 1.483, 8.828], [6.127, 2.892, 8.382], [3.434, 6.524, 5.993], [9.468, 2.435, 11.9], [3.928, 3.719, 7.33], [5.436, 10.142, 5.598], [4.317, 1.161, 7.547], [8.194, 6.815, 6.466], [3.628, 3.622, 5.741], [8.135, 2.38, 7.058], [9.224, 4.57, 13.524], [0.884, 2.815, 6.325], [3.536, 6.479, 7.603], [10.266, 1.57, 9.444], [1.424, 10.497, 6.404], [8.848, 4.271, 8.57], [2.868, 0.084, 5.668], [5.616, 8.594, 6.162], [1.472, 0.186, 13.464], [0.703, 9.109, 6.085], [6.72, 8.609, 9.963], [7.969, 4.363, 11.269], [4.81, 10.426, 9.768], [10.112, 3.799, 6.236], [4.101, 2.597, 9.788], [3.389, 6.312, 9.194], [1.507, 2.741, 7.841], [4.413, 5.947, 16.784], [3.982, 0.76, 14.348], [4.583, 0.07, 12.945], [2.216, 5.648, 9.886], [6.395, 5.834, 14.772], [5.112, 8.26, 17.975], [9.603, 0.2, 21.215], [7.855, 9.584, 20.928], [7.369, 8.363, 14.935], [6.103, 9.262, 22.739], [7.854, 6.86, 20.736], [7.851, 1.61, 20.728], [0.686, 7.832, 15.54], [9.872, 6.379, 15.095], [9.909, 9.565, 15.302], [4.352, 8.114, 22.317], [8.301, 4.182, 16.414], [7.266, 2.888, 13.48], [0.852, 8.116, 22.32], [0.851, 4.337, 20.93], [7.374, 6.591, 17.264], [4.352, 9.584, 20.925], [7.852, 2.861, 22.314], [6.055, 0.546, 19.089], [7.853, 4.335, 20.928], [2.816, 3.036, 18.243], [7.858, 4.981, 18.318], [2.604, 1.569, 22.684], [2.607, 6.82, 22.693], [6.006, 5.437, 19.15], [6.102, 5.449, 21.219], [1.753, 9.605, 16.47], [-0.297, 10.127, 17.325], [6.331, 2.902, 17.996], [4.35, 4.336, 20.929], [6.099, 6.821, 22.687], [6.101, 1.569, 22.682], [2.619, 5.474, 19.012], [1.726, 6.447, 16.581], [4.348, 6.861, 20.733], [4.118, 0.868, 16.919], [4.35, 1.61, 20.728], [9.599, 1.568, 22.687], [0.852, 9.585, 20.927], [2.602, 0.2, 21.213], [0.849, 6.863, 20.738], [8.377, 0.434, 16.852], [7.792, 1.461, 18.538], [7.854, 8.113, 22.319], [2.77, 4.574, 16.791], [2.601, 9.262, 22.74], [0.849, 1.612, 20.73], [4.351, 2.861, 22.314], [9.604, 9.26, 22.743], [9.6, 6.818, 22.696], [0.873, 6.606, 18.525], [9.602, 5.451, 21.222], [0.627, 2.712, 18.699], [0.85, 2.863, 22.316], [6.104, 0.198, 21.212], [2.601, 5.451, 21.221], [5.994, 7.362, 16.158], [2.973, 0.336, 19.071], [1.663, 3.849, 15.219], [-0.096, 8.129, 17.621], [10.113, 4.32, 15.428], [4.349, 6.625, 18.713], [4.481, 1.899, 18.642], [6.101, 4.009, 22.742], [0.644, 4.359, 17.495], [2.568, 7.952, 18.703], [9.13, 3.038, 18.733], [4.291, 3.465, 15.854], [9.602, 4.008, 22.744], [3.356, 9.443, 17.69], [2.6, 4.009, 22.744], [7.987, -0.106, 14.548], [4.852, 9.238, 15.764], [10.118, 2.313, 14.862], [1.544, 1.555, 15.018], [6.268, 3.608, 15.414], [9.554, 0.333, 19.109], [6.546, 6.931, 11.958], [1.743, 8.051, 13.916], [6.321, 1.138, 15.523], [8.04, 6.685, 13.491], [9.577, 5.715, 19.099], [0.715, 1.434, 17.232]]}, "run_times": ["melt and quench of 2 cells with the learned potential PET-MAD, 64 runs (156 atoms): 2,606 to 5,207 s each on 4 vCPUs (AMD EPYC, Intel Xeon).", "r²SCAN relaxation, 128 runs (156 atoms): 310 to 4,120 s each on 16 vCPUs (AMD EPYC, Intel Xeon).", "HSE06 single point, 4 runs (156 atoms): 414 to 1,351 s each on 16 vCPUs (AMD EPYC)."]}